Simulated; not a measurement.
{"formula": "ScVFe", "space_group": "Imma", "property": "magnetic ground state among collinear orders", "method": {"name": "r²SCAN", "program": "dft", "known_error": "On metals of V to Ni other than oxides and halides in our tests, it told rightly whether a magnet has a net moment or is an antiferromagnet in 82 of 96, made strong magnets' net moments 14% too large on average, and gave moments to 13 of 22 that have no magnetic order. Its competing phases and elements may have used any of our builds. Put on one zero, their energies agreed within 0.13 meV per atom in nine of ten, but about one magnetic run in fifty ended in another state."}, "notes": ["The moments are spins alone, and a site's is that within a sphere whose radius is about 0.4 of its atom's shortest bond.", "Moments that are too large can reverse the polarisation's sign, as they do in iron.", "r²SCAN puts the magnetic metals Cr, Fe and Co too low in energy beside many of their compounds, so one that has been made can seem unstable, most of all where that element is among its competing phases.", "In our tests r²SCAN made most magnetic metals' net moments too large, a few by over half. A weak moment can be several times too large, and even a large one may not be real."], "caution": "Some of these results are doubtful; see the notes after them.", "values": {"magnetic_order": "ferrimagnetic", "kind_of_order_is_decided_in_this_method": true, "net_moment_μB_per_formula_unit": 0.08, "magnetisation_T": 0.02, "site_moments_μB": {"Sc": 0.36, "V": 1.38, "Fe": -2.39}, "spin_polarisation_at_fermi_level_percent": -14, "list_of_orders": [{"order": "the ground state's order (spins opposed in all of the Fe–V pairs at 2.55 Å, none of the Fe–Fe pairs at 2.59 Å and none at 4.40 Å)", "energy_meV_per_magnetic_atom": 0}, {"order": "spins opposed in all of the Fe–V pairs at 2.55 Å, none of the Fe–Fe pairs at 2.59 Å and half at 4.40 Å (1.6 μB on only half of the V)", "energy_meV_per_magnetic_atom": 75}, {"order": "spins opposed in half of the Fe–V pairs at 2.55 Å, none of the Fe–Fe pairs at 2.59 Å and all at 4.40 Å (0.2 μB on V)", "energy_meV_per_magnetic_atom": 112}]}, "structure": {"cell": {"a": 5.142, "b": 5.183, "c": 7.148}, "sites": [["Sc", "4e", 0, 0.25, 0.628], ["V", "4c", 0.25, 0.25, 0.25], ["Fe", "4a", 0, 0, 0]], "relaxed_in": "r²SCAN", "starting_structure": "a calculated one from the Alexandria database"}, "ground_state": {"method": "r²SCAN", "program": "dft", "energy_above_hull_meV_per_atom": 39}, "notes_on_the_results": {"notes": ["By their coarse meshes of k-points, the list's energies can be several meV off.", "The polarisation is averaged over about 0.1 eV, and is negative since it favours the minority spin.", "Spins are opposed in all of the Fe–V pairs at 2.55 Å and in none of the V–V pairs at 2.57 Å.", "This is the lowest state found from 18 collinear starts. The list's distances and energies, per V or Fe atom, are from rougher runs with fewer k-points, on the structure relaxed from parallel spins. Some spins of a parallel start turned over by themselves, so there is no relaxed parallel state to compare with. The list leaves out further states, from +112 up."]}}